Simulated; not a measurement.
{"formula": "K2TlPaF8", "space_group": "I-4m2", "property": "refractive index and optical absorption", "method": {"name": "r²SCAN by independent particles, moved to HSE06's gap, without excitons, local fields, phonons or spin–orbit coupling", "program": "dft", "known_error": "In our tests on 54 crystals with direct gaps over 1.2 eV, it missed the refractive index measured below the gap by 3% on average, while Abbe numbers were about a quarter too high, and absorption near the edge was often only half the measured."}, "notes": ["If p, d or f levels of Tl and Pa form a band edge, spin–orbit coupling mixes them, which can brighten a weak or forbidden transition, though not one that parity forbids. r²SCAN misplaces the f levels of Pa, so the transitions from or to them are unreliable.", "The onsets share the error of HSE06's gap. In our three tests on gaps that end in an empty f level, HSE06 without spin–orbit coupling lay 0 to 1.1 eV above the measured optical gap.", "In our tests on five halides of Tl or Pb, HSE06's gap with the coupling was 0.4 to 1.0 eV narrower than the measured one.", "Coordinates of k are in the reciprocal axes of the conventional cell.", "The remaining notes are on the crystal's structure and ground state.", "Few compounds of Pa have been made, so a missing competing phase is likelier than usual.", "Where empty 5f levels set the gap, that in r²SCAN can be far narrower than a hybrid functional's, and we haven't tested it against measurement.", "With spin–orbit coupling a gap in r²SCAN is usually too narrow, so it needn't be nearer the real one than the gap without."], "caution": "Some of these results are doubtful; see the notes after them.", "values": {"refractive_index_at_long_wavelengths": 1.59, "electronic_permittivity": 2.54, "refractive_index_at_589_nm": 1.62, "refractive_index_at_589_nm_by_polarisation": {"across c": 1.61, "along c": 1.63}, "birefringence_at_long_wavelengths": 0.014, "birefringence_at_589_nm": 0.018, "abbe_number": 35, "onset_of_direct_absorption_at_1_per_μm_eV": 4.54, "onset_above_band_gap_eV": 0.04, "onset_of_direct_absorption_at_10_per_μm_eV": 4.57, "direct_absorption_at_589_nm_per_μm": 0, "efficiency_of_an_ideal_solar_cell_0.5_μm_thick_by_direct_absorption_percent": 0.0}, "structure": {"cell": {"a": 5.959, "c": 12.144}, "sites": [["K", "2a", 0, 0, 0], ["K", "2c", 0, 0.5, 0.25], ["Tl", "2b", 0, 0, 0.5], ["Pa", "2d", 0, 0.5, 0.75], ["F", "16j", 0.2123, 0.2824, 0.8553]], "relaxed_in": "r²SCAN", "starting_structure": "a calculated one from the Alexandria database"}, "ground_state": {"method": "r²SCAN", "program": "dft", "energy_above_hull_meV_per_atom": 6, "magnetic_order": "none"}, "notes_on_the_results": {"notes": ["Every transition is moved up by 1.05 eV, which makes the least direct gap 4.54 eV, as in HSE06. The band gap in HSE06 is 4.50 eV, and without phonons nothing is absorbed between the two.", "The transition across r²SCAN's least direct gap, at the zone-boundary point k = (0.5, 0.5, 0.5), is weak: its Kane energy 2|p|²/m is 0.31 eV, as a mean over polarisations (0.18 across c and 0.56 along c). That is summed over the 3 transitions within about 0.03 eV of the lowest. The first transition at that point whose mean Kane energy is 1 eV or more lies 2.60 eV higher. But absorption is strong just above that gap, so the transition across the least direct gap doesn't describe the edge.", "Up to 12 eV, the mean ε₂, smoothed by 0.1 eV, has 5 peaks, of which the lowest in energy and the most prominent are 1.5 at 4.7 eV, 2.9 at 7.1 eV, 3.1 at 8.3 eV and 2.6 at 9.8 eV.", "Spin–orbit coupling, which is left out, narrows the least direct gap by 0.21 eV, and may move the onsets by as much."]}, "run_times": {"this_property": ["HSE06 single point with band energies (12 atoms, 32 k-points, bands at 2 k-points): 64 s on 16 vCPUs (Intel Xeon).", "r²SCAN single point with independent-particle optics (12 atoms, 75 k-points, 106 bands, k·p interpolation between the k-points): 55 s on 4 vCPUs (Intel Xeon).", "r²SCAN single point with independent-particle optics (12 atoms, 75 k-points, 1 k-point for the optics, 34 empty bands): 20 s on 4 vCPUs (Intel Xeon).", "Together these used 22 vCPU-minutes."]}}